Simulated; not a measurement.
{"formula": "Rb2Li2ThO4", "space_group": "C2/m", "property": "effective masses", "method": {"name": "r²SCAN without spin–orbit coupling or phonons, as the bare bands' conductivity masses, averaged over each edge's carriers at 300 K", "program": "The DFT code and BoltzTraP2 26.3.1"}, "notes": ["A carrier's mass is the harmonic mean over directions.", "The distance to the next band is the least at one k-point, among the states within 0.1 eV of the edge.", "In reality an actinide's 5f bands are much changed by spin–orbit coupling and by correlation, which are left out, so the figures for any edge that is made of them are only a rough guide.", "Coordinates of k are in the reciprocal axes of the conventional cell.", "The remaining notes are on the crystal's structure and ground state.", "The gap in r²SCAN is typically 20 to 30% too narrow, by our tests.", "With spin–orbit coupling a gap in r²SCAN is usually too narrow, so it needn't be nearer the real one than the gap without."], "caution": "Some of these results are doubtful; see the notes after them.", "structure": {"cell": {"a": 12.784, "b": 3.624, "c": 6.733, "beta": 111.45}, "sites": [["Rb", "4i", 0.1429, 0, 0.577], ["Li", "4i", 0.3153, 0, 0.0203], ["Th", "2a", 0, 0, 0], ["O", "4i", 0.1935, 0, 0.1246], ["O", "4i", 0.4797, 0, 0.2065]], "relaxed_in": "r²SCAN", "starting_structure": "a calculated one from the Alexandria database"}, "values": {"electron_mass_mₑ": 0.5, "electron_masses_by_direction_mₑ": {"at 12° from c": 0.45, "along b": 0.51, "at 12° from the normal to the bc plane": 0.56}, "electron_density_of_states_mass_mₑ": 0.5, "effective_density_of_conduction_states_at_300_K_per_cm3": 8.8e+18, "conduction_bottom_at": "Γ", "distance_to_the_next_conduction_band_eV": 0.78, "hole_mass_mₑ": 5.9, "hole_masses_by_direction_mₑ": {"at 11° from the normal to the bc plane": 4.1, "along b": 5.2, "at 11° from c": 14}, "hole_density_of_states_mass_mₑ": 14, "effective_density_of_valence_states_at_300_K_per_cm3": 1.3e+21, "valence_top_at": "near k = (0.02, 0.38, −0.01)", "distance_to_the_next_valence_band_eV": 0.16}, "ground_state": {"method": "r²SCAN", "program": "dft", "energy_above_hull_meV_per_atom": 17, "magnetic_order": "none"}, "notes_on_the_results": {"notes": ["The valence band comes within 0.02 eV of its top at a point near k = (0.3, 0.4, −0.17) too.", "HSE06 puts the valence top at zone-boundary point k = (0, 0, 0.5), so the holes' masses may differ from these."], "on_the_method": {"known_error": "We have no test on bands as narrow as its holes', whose masses depend strongly on the functional, and whose real carriers often hop as small polarons."}}, "run_times": {"this_property": ["r²SCAN single point with band energies, 3 runs (9 atoms, 80 k-points): from 7 s (bands at 1 k-point) to 13 s (bands at 121 k-points) on 4 vCPUs (Intel Xeon), summing to 32 s.", "r²SCAN single point with band energies, 3 runs (9 atoms, 80 k-points): from 7 s to 10 s (both of those: bands at 320 k-points) on 16 vCPUs (Intel Xeon), summing to 27 s.", "BoltzTraP2, band interpolation and Boltzmann transport (9 atoms, 4 bands, 513 irreducible k-points): 10 s on 4 vCPUs (AMD EPYC).", "Together these used 10 vCPU-minutes."]}}